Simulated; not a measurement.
{"formula": "TiAl", "space_group": "P4/mmm", "property": "a calculation that gave no result", "of": {"calculation": "a search for hops in a learned potential", "settings": {"ion": "Al", "by": "interstitial"}}, "method": {"name": "a search for hops in a learned potential, for the crystal as relaxed in r²SCAN", "program": "UPET 0.3.1, and the DFT code"}, "caution": "The crystal's structure or ground state is in some doubt; see the notes after the results.", "structure": {"cell": {"a": 2.81, "c": 4.075}, "sites": [["Ti", "1a", 0, 0, 0], ["Al", "1d", 0.5, 0.5, 0.5]], "relaxed_in": "r²SCAN", "starting_structure": "a calculated one from the Materials Project"}, "ground_state": {"method": "r²SCAN", "program": "dft", "energy_above_hull_meV_per_atom": 0, "magnetic_order": "antiferromagnetic", "kind_of_order_is_decided_in_this_method": false}, "notes_on_the_results": {"notes": ["No barrier is given for interstitial Al in all three directions, since the search in the learned potential failed to reach the saddle of a hop that may decide the barrier. So DFT had no sound path to calculate. The search ran in the learned potential PET-OMat, in a supercell of 64 atoms that repeats every 11.2 Å, with the crystal's lattice held. The interstitial and its saddles were then relaxed again in a cell of 320 atoms (16.3 Å), whose energies are given. The interstitial is a pair of Al atoms 2.29 Å apart that share one Al site. Energies are counted from the interstitial's lowest form. The lowest hops are one in which the interstitial only turns in place, 2 atoms moving by 1.63 and 1.62 Å, with its saddle at 0.09 eV (1.66 in the smaller cell); one in which 4 atoms move together, by 2.16, 2.16, 1.14 and 1.14 Å, at 0.22 eV (1.66 in the smaller cell); one in which 3 atoms move together, by 1.68, 1.15 and 1.14 Å, at 0.26 eV; one in which 3 atoms move together, by 1.18, 1.14 and 1.14 Å, at 0.26 eV; one in which 3 atoms move together, by 3.04, 1.15 and 1.14 Å, at 1.36 eV. Of 27 candidate hops, 24 were followed to a saddle. As the potential relaxes them, without DFT, the hops that it followed to a saddle cross the crystal in all three directions at 1.36 eV, which is at best an upper limit. That figure doesn't count as a value. Halfway along, and roughly relaxed by the potential in the smaller cell, one hop whose saddle wasn't reached lies at 1.28 eV. The search broke down there, so that is no result. Every barrier, place, length and energy here, but the perfect crystal's, comes from structures that the learned potential relaxed and DFT didn't. Fixed settings of the search for hops, unless a run says otherwise: BFGS relaxes the defect's forms to 0.015 eV/Å or for 150 steps, whichever comes first. A band starts with 5 to 9 images between its ends, and has springs of 1 eV/Å² and the improved tangent. FIRE moves it to 0.3 eV/Å or for 25 steps, and then, with its top image climbing and looser limits for the others, to 0.04 eV/Å or for 80 steps. A band that passes a resting place is split there. A top image that hasn't settled is then moved on its own, by BFGS. A hop is given up if its ends relax to other places, if over 0.12 eV/Å is left on its top image, or if an atom jumps over 2.2 Å between images. In a larger cell BFGS relaxes each form and saddle to 0.01 eV/Å or for 110 steps, with a saddle kept from moving along its band. Any band still running 120 minutes into the search is stopped, and so is any relaxation at 180 minutes. In the supercell the potential has 1.66 eV for the saddle that limits its own easiest path, and on the same structures, with no atom moved, a second potential, MACE-MPA-0, has 1.72 eV.", "In hindsight, the atoms don't move in step in the hops whose moves are 2.16, 2.16, 1.14 and 1.14 Å; and 3.04, 1.15 and 1.14 Å, though they're said to move together. At the top of each path, at least one of them has under a third of the fastest one's pace, for the length of its move.", "The remaining notes are on the crystal's structure and ground state.", "The magnetic order is undecided, since the lowest states are too close to rank with confidence. Only some starts reach its moments, and DFT often gives such a metal moments that the real one lacks, so this one's may not be real."]}, "run_times": {"this_calculation": ["The learned potential PET-OMat, relaxations and nudged elastic bands for an interstitial's hops (65 atoms, at least 24 paths, minima and saddles relaxed again with 321 atoms): 28 min on 16 vCPUs (Intel Xeon)."]}}